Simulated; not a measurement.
{"film": "NbSi2", "face": "NbSi₂(10-12)", "precursor": "NbBr5", "co_reactants": ["SiH2I2"], "about": "A calculated cycle of thermal atomic layer deposition (ALD), in growth on one face of the film itself, so it says nothing of nucleation on another material. Its values are calculated, and use a measurement only where they say so. The precursor and the process may never have been tried, and volatility wasn't calculated. * marks an adsorbed species, (g) a gas and (s) a solid. Formulas show which atoms are joined, and no multiple bonds.", "caveat": "In rev-vdW-DF2's tests of this slab with Cl, CO and an adatom, a finer k-mesh than the energies' moved an energy of adsorption by up to 0.006 eV (0.5%), a wider cell (where the site was the same) by 0.01 eV (1.0%), and more held layers by 0.03 eV (2.5%), where the percentages are of those energies' mean size.", "series": ["Thermal ALD on NbSi₂(10-12) with SiH2I2, in which the metal's precursor changes", "Thermal ALD on NbSi₂(10-12) from NbBr5, in which the co-reactant changes", "Thermal ALD from NbBr5 and SiH2I2, in which the film or its face changes"], "conditions": "NbBr5 at 10 Pa for 2 s, then SiH2I2 at 100 Pa for 10 s, each followed by 5 s in vacuum.", "method": {"slab": "The slab was cut from the crystal at rev-vdW-DF2's lattice (a = 4.810, c = 6.607 Å), and is 7.6 Å thick, with its lowest 52% of atoms held and Si outermost. In rev-vdW-DF2 it had the lowest surface energy, by only 1 to 3%, of 24 endings of 6 low-index faces that aren't polar, each in its smallest cell, at chemical potentials midway between those of the film's equilibria with its two neighbouring solids.", "dft": "Plane-wave PAW DFT in our DFT code. Each adsorbed fragment and each step was calculated alone on a slab about 11 to 14 Å wide. Learned potentials proposed poses and paths, and rev-vdW-DF2 gave the structures and the adsorbates' harmonic vibrations. r²SCAN+rVV10, optB88-vdW and RPBE are single points on those. optB88-vdW is close kin to rev-vdW-DF2, so their agreement shows little. RPBE has no dispersion, and can leave a molecule unbound on those structures, which acts as a false barrier to its landing, so its kinetics means little for bulky precursors.", "network": "The steps were listed by rule: the loss of each ligand, the scissions of small fragments, chosen transfers of H and of ligands, and the ways to volatile products. A step outside that list may be faster. A metal complex or silane that any of our cycles doses is taken only in the pose in which it lands, even where a step makes it on the face. Some have a form that is lower by 0.2 to about 2 eV, so such a step can be far too slow.", "rates": "Harmonic transition-state theory, on the adsorbates' own modes less a saddle's lowest, with those under 50 cm⁻¹ raised to that, and ideal gases with their full entropy. There's no tunnelling, and equivalent paths count once. Diffusion and a molecule's landing in its adsorbed state are assumed to have no barrier. An atom joins or leaves a solid, with no barrier, as a bare adatom. On a flat face a lone one usually lies well above the solid, so the last ligand may leave more easily at a real step or island. A metal atom can also do so with one of the face's O, as at a kink, and in a further run with one halogen. Either can give etching, which may or may not be real. Where DFT's layers of a compound film's own elements, or of Al or Zn, gather into islands, atoms also pass straight between those and the solids, which can speed etching as well as growth, though a step's values are a lone adatom's. Other atoms first have to leave theirs.", "simulation": "Our own mean-field rate equations, with 15 sites a nm² and nothing fitted to measurements, ran from the clean face for up to 100 cycles. Residues can go on building up for thousands, so even a growth that isn't marked as still changing may later fall, or stop. By-products never return, one with a metal, Si or B but no C or H leaves no faster than its vapour pressure in that functional allows (where it isn't also a reactant, and the calculated solids and 100 Pa of O2 can make it up; RPBE's is often many powers of ten above the others', and can give false etching), and the face keeps its structure. In a cycle, residues stay on top and block the face, and a solid that their chemical potentials favour is only noted. The precursor was also run by itself, on the steps that all its cycles on this face share, and once more with its metal's carbides, nitrides, oxides and phosphides free to grow and one atomic layer of the film within reach. Any carbon of its own can also become graphite, with no barrier, in a third such run, and in no other. In those three its own O, and its N except on a nitride, are crowded as its other fragments are. No other solid has a surface of its own, so the model can miss the growth of an oxide that ends a real window. The cycles ended sooner only where they repeated exactly, or were very slow to integrate. Any others are marked as still changing if their deposit varied by over 5% plus 0.005 atoms a nm² in the last 30, unless they swing. A swing's mean can depend on the time steps. The metal and each calculated compound of the film's two elements can grow, with no barrier to nucleation or to mixing, though a bare metal atom reaches a compound only through its pure solid, and one atomic layer of the earlier film can react in each cycle, or in the whole of a reactant's run by itself. Many windows rest on that depth. Si or B that nothing takes up stays adsorbed, so its dose limits itself by assumption. Bare foreign adatoms that are under 1e-20 a site name no solid, unless the face also holds islands of them, or bare carbon chains.", "crowding": "A fragment's binding weakens as in DFT's layers of it, or of one with the same two or more atoms other than H, and steeply beyond the densest, which a small cell can make too sharp for a large ligand. Any other, and NH3, is raised by the layer's spreading pressure times its van der Waals footprint, and if it's volatile by at most its binding. Any attraction in DFT's layers is left out, unless single atoms gather into islands. A gas with a calculated vapour pressure counts as volatile above 1e-4 Pa, a sharp switch that can itself start or stop the growth. Only this cycle's own layers lend their curves, so another cycle on this face may crowd the same fragment differently. A molecule that may lie on top of the layer takes almost no room, so one that evaporates slowly can pile up past a layer. A metal complex's saddle is raised as its reactants are, and any other by the mean of its two sides. There are no hydrogen bonds between unlike species, so NH3 and H2O are hindered too much. In 5678 of our rev-vdW-DF2 calculations of a fragment or a saddle in a layer of another, made after this rule was chosen, the mean rise was 0.52 eV, and 0.80 eV by this rule, whose mean error was 0.50 eV (77% of the rises' mean size). 40% of those layers were of O, CO, Cl or F, and 75% on pure metals. A full layer can jam, since a step's products need their whole size in it, which can give a false lack of growth. Growth can be very sensitive to those sizes: making one residue 7% smaller cut one cycle's a hundredfold, and giving fragments that differ only in H their own sizes, in place of one, moved some onsets by over 200 K, in several functionals alike. The model also assumes that H crowds only H, that bare metal atoms crowd only each other, that a co-reactant's own O, N, halogen, Si, B, Al or Zn species crowd only each other (but for O beside a halide or oxide precursor), and that all the rest crowd each other. In DFT's layers those groups do crowd each other. The assumption stands in for a real layer's defects and for reactions on top of it, so the groups' amounts can add up to more than a real face holds. One further run has a single group."}, "checks_against_measurements": ["This model missed our pass mark against published processes (70% of each outcome right, and temperatures within 50 K, better than guessing their median and 75% in order). So did an earlier version, whose cases guided its changes. It ran at its own doses, on flat faces, and is fitted to no case, but wasn't built blind to any. Growth counted, self-limited or not, at any temperature that the paper tried, unless one foreign solid stayed favoured. The figures are rev-vdW-DF2's. Its new cases are too few for a pass. Of 6 processes that grew the metal, it grew it in 3, but all of those are just old cases with one more dose. In 6 that grew an oxide or a nitride, it grew no metal, but nothing else either. For 7 precursors, its temperatures of decomposition were a mean 219 K from the published ones (42% of the absolute temperature; +162 K with its sign), or 120 K (23%; +40 K) if their carbon can become graphite, against 85 K for guessing their median. Many of the published ones are only upper bounds, and one is disputed. On the old cases, which are no test of the changes, it grew the metal in 19 of the 24 that did (RPBE in 4, and rev-vdW-DF2 in 2 if every adsorbate crowds every other), and wrongly in 3 of the 11 that didn't. It was off by 78 K (16%; +58 K) in 18 lowest reported temperatures of growth, against 47 K for guessing, and by 267 K (50%; +255 K) in 8 of decomposition, or 126 K (24%; +37 K) with graphite, against 86 K. Temperatures outside 50 to 650 °C count as those ends, and without graphite 9 of the 15 precursors didn't decompose below 650 °C. Most of the processes that grew the metal burn the ligands of Ru, Rh or Ir, and none confirms the model's growth from a chloride, or of a silicide or an aluminide.", "Against the tabulated enthalpies of 26 whole reactions of 12 precursors (halides, carbonyls and RuO₄), for each molecule of precursor, the mean absolute error was 1.57 eV (47% of the mean size) in rev-vdW-DF2, 1.59 (47%) in r²SCAN+rVV10, 1.94 (57%) in optB88-vdW and 1.76 (52%) in RPBE. Every one was too far uphill in every method, so the methods' spread doesn't show this error. VASP repeated three of them in all but RPBE, and was a further 0.05 to 0.36 eV uphill (2% to 13% of the error). In rev-vdW-DF2, 93 differences between them of over 0.3 eV (5.1 on average) were 15% off, and 95% had the right sign. So rev-vdW-DF2 missed our pass mark (0.5 eV and 15%). For 3 that burn two precursors' ligands, the mean absolute error was 5.53 eV (8.9% of the mean size) in rev-vdW-DF2, 4.46 (7.1%) in r²SCAN+rVV10, 5.67 (9.1%) in optB88-vdW and 4.88 (7.8%) in RPBE. So rev-vdW-DF2 missed our pass mark (the same).", "Against 15 barriers of small molecules on Ru, Rh, Ir and NiAl, derived from measurements (three are those of functionals that match molecular beams, one of them RPBE), the mean absolute error was 0.41 eV (46% of the mean size) in rev-vdW-DF2, 0.50 (55%) in r²SCAN+rVV10, 0.35 (39%) in optB88-vdW and 0.16 (18%) in RPBE. On average rev-vdW-DF2 put the 7 from the gas 0.56 eV (77%) too low, the 5 splittings on the surface 0.29 eV (31%) too low and the 3 recombinations 0.28 eV (22%) too high. In rev-vdW-DF2, 29 differences between them of over 0.2 eV (0.87 on average) were 58% off, and 86% had the right sign. So rev-vdW-DF2 missed our pass mark (0.2 eV and 25%, with differences under 50% off and 85% right in sign). RPBE met it. Trends between faces are barely tested. No measured case had a halogen, a precursor or a large ligand, or was on Mo or a silicide.", "Against 9 binding energies of H, O and small molecules on Ru, Rh and Ir, derived from measurements, the mean absolute error was 0.33 eV (29% of the mean size) in rev-vdW-DF2, 0.49 (43%) in r²SCAN+rVV10, 0.33 (29%) in optB88-vdW and 0.29 (25%) in RPBE. In rev-vdW-DF2, all of them were too strong. RPBE's error is mostly that of NH₃ and two alkanes, which it binds too weakly or not at all. In rev-vdW-DF2, 7 differences between them of over 0.2 eV (0.61 on average) were 25% off, and 100% had the right sign. So rev-vdW-DF2 missed our pass mark (0.2 eV and 25%, with differences under 50% off and 85% right in sign). Trends between faces are barely tested. No measured case had a halogen, a precursor or a large ligand, or was on Mo or a compound."], "this_network": {"fragments": 50, "steps": {"with a saddle": 58, "with no saddle on their lowest proposed path": 7, "with an estimated top": 4, "dropped, since a fragment of theirs falls apart by itself": 1}, "layers": 7}, "how_steps_are_given": "Each functional's list is the reaction energy and the barrier (electronic, in eV), and log10 of the rate constant per second at 200, 300 and 400 °C. All are for the bare face, and count from reactants that lie apart, so crowding changes them. A rate is the constant times each reactant's coverage, and a landing's is for one site at its dose's pressure. The bonds and the prefactor are rev-vdW-DF2's, and the prefactor goes with the electronic barrier at 300 °C. The lists of fastest steps rank only scissions, chosen transfers and desorption, and not additions or most other reverse steps, which may be faster.", "cycle": {"simulation": "rev-vdW-DF2's at 400 °C", "outcome": "etching; a dose converts or removes nearly all of the main solid within reach, so the amounts may depend on that assumed depth", "route": "A closed route for one unit of film, which doesn't run at any useful rate. It's pieced together from the commonest steps in any of that simulation's cycles, with a preference for taking up a co-reactant and for ordinary by-products.", "net": {"reaction": "NbBr5(g) + 13/2 SiH2I2(g) → NbSi2(s) + 5/4 SiBr4(g) + 13/4 SiI4(g) + 13/2 H2(g)", "electronic energy, and free energy at 200, 300 and 400 °C with each gas at 1 bar, in eV": {"rev-vdW-DF2": [-2.1, -3.35, -3.57, -3.8], "r²SCAN+rVV10": [-1.89, -3.14, -3.35, -3.58], "optB88-vdW": [-1.49, -2.74, -2.96, -3.19], "RPBE": [-1.04, -2.29, -2.5, -2.73]}, "agreement": "The functionals agree on the sign at 300 °C, where they differ by up to 1.07 eV, or 35% of its mean size.", "by_other_methods": {"about": "Enthalpy at 298 K, partly from measurement. The gases and the solid's free atoms are in each method, in Gaussians, with rev-vdW-DF2's vibrations. The atoms condense by their elements' measured enthalpies of sublimation (CRC Handbook, 2000), and a compound forms from its elements in rev-vdW-DF2. It has no spin–orbit coupling, whose lowering of a heavy atom would put deposition further downhill. No rate or simulation uses it. Against the tabulated enthalpies of 12 reductions of gaseous halides and oxides by H₂, the mean absolute error was 0.46 eV (20% of the mean size) in ωB97M-V, 0.55 (23%) in ωB97M(2) and 0.35 (15%) in CCSD(T). So ωB97M-V missed our pass mark (0.5 eV and 15%). On the 26 reactions by which the slabs' methods were checked, the mean absolute error was 0.72 eV (21% of the mean size) in ωB97M-V, 0.85 (25%) in ωB97M(2) and 0.32 (9.4%) in CCSD(T). On the 3 that burn ligands, the mean absolute error was 1.68 eV (2.7% of the mean size) in ωB97M-V, 1.68 (2.7%) in ωB97M(2) and 0.32 (2.1%) in CCSD(T) (on the 1 that gave a value). No scored case had Rh or Ir.", "enthalpy_at_25_°C_eV": {"CCSD(T)": -3.12, "ωB97M-V": -3.32, "ωB97M(2)": -2.85}}}, "doses": [{"dose": "NbBr5", "sum": "NbBr5(g) + 13/4 Si* → NbSi2(s) + 5/4 SiBr4(g)", "steps": [{"step": "NbBr5(g) → NbBr5*", "rev-vdW-DF2": [-2.9, 0.0, 3.6, 3.5, 3.5], "r²SCAN+rVV10": [-2.97, 0.0, 3.6, 3.5, 3.5], "optB88-vdW": [-2.74, 0.0, 3.6, 3.5, 3.5], "RPBE": [-1.08, 0.0, 3.6, 3.5, 3.5]}, {"step": "NbBr5* → NbBr4* + Br*, with no saddle by assumption", "note": "Many starts of NbBr5* fell apart as they relaxed on the learned potential PET-MAD, so the simulation lets it split and rejoin with no saddle, beside any path that has one. DFT didn't test that.", "reaction_energy_eV": {"rev-vdW-DF2": -0.97, "r²SCAN+rVV10": -1.09, "optB88-vdW": -0.92, "RPBE": -1.0}}, {"step": "NbBr4* → NbBr3* + Br*", "rev-vdW-DF2": [-0.6, 0.13, 11.1, 11.3, 11.5], "r²SCAN+rVV10": [-0.83, 0.11, 11.3, 11.5, 11.7], "optB88-vdW": [-0.65, 0.14, 11.1, 11.3, 11.5], "RPBE": [-0.64, 0.12, 11.3, 11.5, 11.6], "bonds_at_the_saddle": "Nb–Br 3.33 Å", "log10_prefactor": 12.5}, {"step": "NbBr3* → NbBr2* + Br*", "rev-vdW-DF2": [-0.19, 0.36, 9.0, 9.7, 10.2], "r²SCAN+rVV10": [-0.04, 0.56, 6.9, 7.9, 8.6], "optB88-vdW": [-0.11, 0.38, 8.8, 9.5, 10.0], "RPBE": [0.16, 0.31, 9.6, 10.1, 10.5], "bonds_at_the_saddle": "Nb–Br 3.38 Å", "log10_prefactor": 12.8}, {"step": "NbBr2* → NbBr* + Br*", "rev-vdW-DF2": [-0.02, 0.38, 9.0, 9.7, 10.2], "r²SCAN+rVV10": [-0.15, 0.32, 9.6, 10.2, 10.6], "optB88-vdW": [-0.01, 0.38, 9.0, 9.7, 10.2], "RPBE": [-0.54, 0.0, 13.0, 13.1, 13.1], "bonds_at_the_saddle": "Nb–Br 3.42 Å", "log10_prefactor": 13.0}, {"step": "NbBr* → Nb* + Br*", "rev-vdW-DF2": [0.74, 1.02, 1.5, 3.4, 4.7], "r²SCAN+rVV10": [0.55, 1.09, 0.8, 2.8, 4.3], "optB88-vdW": [0.78, 1.05, 1.2, 3.2, 4.5], "RPBE": [0.98, 1.2, -0.4, 1.8, 3.4], "bonds_at_the_saddle": "Nb–Br 3.50 Å", "log10_prefactor": 12.4}, {"step": "Br* + Si* → SiBr*", "times": "5/4", "note": "Its lowest proposed path had no saddle. Any further barrier is the height of a pose on that path over the lowest one.", "rev-vdW-DF2": [0.17, 0.69, 5.5, 6.8, 7.7], "r²SCAN+rVV10": [0.18, 0.9, 3.3, 5.0, 6.1], "optB88-vdW": [0.22, 0.77, 4.7, 6.1, 7.1], "RPBE": [0.07, 0.81, 4.3, 5.8, 6.8], "log10_prefactor": 12.9}, {"step": "SiBr* + Br* → SiBr2*", "times": "5/4", "rev-vdW-DF2": [0.99, 1.05, 1.6, 3.5, 4.9], "r²SCAN+rVV10": [1.1, 1.19, 0.0, 2.3, 3.8], "optB88-vdW": [0.92, 0.99, 2.2, 4.1, 5.3], "RPBE": [0.93, 1.06, 1.5, 3.4, 4.8], "bonds_at_the_saddle": "Si–Br 2.57 Å", "log10_prefactor": 12.7}, {"step": "SiBr2* + Br* → SiBr3*", "times": "5/4", "note": "Its lowest proposed path had no saddle. Any further barrier is the height of a pose on that path over the lowest one.", "rev-vdW-DF2": [0.42, 0.51, 7.6, 8.6, 9.3], "r²SCAN+rVV10": [0.54, 0.65, 6.1, 7.4, 8.3], "optB88-vdW": [0.35, 0.47, 8.0, 9.0, 9.7], "RPBE": [0.36, 0.49, 7.8, 8.8, 9.5], "log10_prefactor": 13.1}, {"step": "SiBr3* + Br* → SiBr4*", "times": "5/4", "rev-vdW-DF2": [1.55, 1.82, -6.9, -3.5, -1.2], "r²SCAN+rVV10": [1.49, 1.86, -7.4, -3.9, -1.5], "optB88-vdW": [1.41, 1.73, -5.9, -2.7, -0.5], "RPBE": [0.97, 1.52, -3.7, -0.9, 1.1], "bonds_at_the_saddle": "Si–Br 2.38 Å", "log10_prefactor": 12.5}, {"step": "SiBr4* → SiBr4(g)", "times": "5/4", "rev-vdW-DF2": [0.51, 0.51, 11.8, 12.6, 13.0], "r²SCAN+rVV10": [0.51, 0.51, 11.8, 12.5, 13.0], "optB88-vdW": [0.63, 0.63, 10.5, 11.5, 12.1], "RPBE": [-0.27, 0.0, 13.0, 13.1, 13.1], "log10_prefactor": 17.0}, {"step": "Nb* → Nb(s)", "reaction_energy_eV": {"rev-vdW-DF2": -0.3, "r²SCAN+rVV10": 0.05, "optB88-vdW": -0.34, "RPBE": -0.16}}, {"step": "1/2 Nb(s) + Si* → 1/2 NbSi2(s)", "times": "2", "reaction_energy_eV": {"rev-vdW-DF2": -0.68, "r²SCAN+rVV10": -0.78, "optB88-vdW": -0.56, "RPBE": -0.66}}]}, {"dose": "SiH2I2", "sum": "13/2 SiH2I2(g) → 13/4 SiI4(g) + 13/2 H2(g) + 13/4 Si*", "steps": [{"step": "SiH2I2(g) → SiH2I2*", "times": "13/2", "rev-vdW-DF2": [-1.57, 0.0, 4.7, 4.6, 4.6], "r²SCAN+rVV10": [-1.6, 0.0, 4.7, 4.6, 4.6], "optB88-vdW": [-1.5, 0.0, 4.7, 4.6, 4.6], "RPBE": [-0.36, 0.0, 4.0, 3.6, 3.3]}, {"step": "SiH2I2* → SiHI* + H* + I*, with no saddle by assumption", "times": "13/2", "note": "Many starts of SiH2I2* fell apart as they relaxed on the learned potential PET-MAD, so the simulation lets it split and rejoin with no saddle, beside any path that has one. DFT didn't test that.", "reaction_energy_eV": {"rev-vdW-DF2": -1.01, "r²SCAN+rVV10": -1.11, "optB88-vdW": -0.87, "RPBE": -1.03}}, {"step": "SiHI* → SiI* + H*", "times": "13/2", "rev-vdW-DF2": [-0.45, 0.02, 13.0, 13.1, 13.1], "r²SCAN+rVV10": [-0.53, 0.03, 13.0, 13.1, 13.1], "optB88-vdW": [-0.45, 0.04, 13.0, 13.0, 13.1], "RPBE": [-0.45, 0.02, 13.0, 13.1, 13.1], "bonds_at_the_saddle": "Si–H 1.94 Å", "log10_prefactor": 13.3}, {"step": "SiI* → Si* + I*", "times": "13/4", "rev-vdW-DF2": [-0.25, 0.42, 7.8, 8.6, 9.2], "r²SCAN+rVV10": [-0.26, 0.51, 6.9, 7.9, 8.5], "optB88-vdW": [-0.29, 0.44, 7.6, 8.5, 9.0], "RPBE": [-0.15, 0.56, 6.4, 7.4, 8.1], "bonds_at_the_saddle": "Si–I 2.62 Å", "log10_prefactor": 12.3}, {"step": "SiI* + I* → SiI2*", "times": "13/4", "rev-vdW-DF2": [0.95, 1.02, 2.0, 3.9, 5.3], "r²SCAN+rVV10": [0.89, 1.15, 0.7, 2.8, 4.3], "optB88-vdW": [0.92, 0.96, 2.7, 4.5, 5.8], "RPBE": [0.94, 0.99, 2.4, 4.2, 5.5], "bonds_at_the_saddle": "I–Si 2.88 Å", "log10_prefactor": 12.9}, {"step": "SiI2* + I* → SiI3*", "times": "13/4", "rev-vdW-DF2": [0.62, 0.68, 5.3, 6.6, 7.5], "r²SCAN+rVV10": [0.92, 0.98, 2.1, 4.0, 5.3], "optB88-vdW": [0.49, 0.56, 6.6, 7.7, 8.4], "RPBE": [0.54, 0.63, 5.9, 7.1, 7.9], "bonds_at_the_saddle": "I–Si 3.25 Å", "log10_prefactor": 12.6}, {"step": "SiI3* + I* → SiI4*, with no saddle by assumption", "times": "13/4", "note": "Many starts of SiI4* fell apart as they relaxed on the learned potential PET-MAD, so the simulation lets it split and rejoin with no saddle, beside any path that has one. DFT didn't test that.", "reaction_energy_eV": {"rev-vdW-DF2": 1.67, "r²SCAN+rVV10": 1.73, "optB88-vdW": 1.58, "RPBE": 1.37}}, {"step": "SiI4* → SiI4(g)", "times": "13/4", "rev-vdW-DF2": [0.94, 0.94, 7.5, 9.0, 10.1], "r²SCAN+rVV10": [0.85, 0.85, 8.4, 9.8, 10.7], "optB88-vdW": [0.99, 0.99, 7.0, 8.6, 9.7], "RPBE": [-0.3, 0.0, 13.0, 13.1, 13.1], "log10_prefactor": 17.3}, {"step": "2 H* → H2*", "times": "13/2", "note": "Its top is the highest of several saddles.", "rev-vdW-DF2": [0.68, 1.35, -0.7, 1.9, 3.7], "r²SCAN+rVV10": [0.78, 1.51, -2.5, 0.4, 2.5], "optB88-vdW": [0.68, 1.31, -0.3, 2.2, 4.0], "RPBE": [0.61, 1.27, 0.1, 2.6, 4.3], "bonds_at_the_saddle": "H–H 0.77 Å", "log10_prefactor": 13.7}, {"step": "H2* → H2(g)", "times": "13/2", "rev-vdW-DF2": [0.23, 0.23, 13.0, 13.1, 13.1], "r²SCAN+rVV10": [0.3, 0.3, 12.4, 12.8, 13.1], "optB88-vdW": [0.16, 0.16, 13.0, 13.1, 13.1], "RPBE": [0.02, 0.02, 13.0, 13.1, 13.1], "log10_prefactor": 15.1}]}]}, "competing_reactions": {"fastest_steps_of_each_reactant_and_ligand": {"NbBr5*": [{"step": "NbBr5* → NbBr4* + Br*, with no saddle by assumption", "values": "as above"}, {"step": "NbBr5* → NbBr4* + Br*", "rev-vdW-DF2": [-0.97, 0.13, 11.3, 11.5, 11.7], "r²SCAN+rVV10": [-1.09, 0.11, 11.5, 11.7, 11.9], "optB88-vdW": [-0.92, 0.13, 11.3, 11.6, 11.7], "RPBE": [-1.0, 0.12, 11.5, 11.7, 11.8], "bonds_at_the_saddle": "Nb–Br 3.16 Å", "log10_prefactor": 12.7}, {"step": "NbBr5* + Si* → NbBr4* + SiBr*", "note": "In DFT further bonds parted beyond its top.", "rev-vdW-DF2": [-0.81, 0.44, 8.2, 9.0, 9.6], "r²SCAN+rVV10": [-0.91, 0.48, 7.8, 8.7, 9.3], "optB88-vdW": [-0.7, 0.51, 7.4, 8.3, 9.0], "RPBE": [-0.93, 0.52, 7.4, 8.3, 9.0], "bonds_at_the_saddle": "Nb–Br 3.48 Å, Br–Si 3.39 Å", "log10_prefactor": 12.9}, {"step": "NbBr5* → NbBr5(g)", "rev-vdW-DF2": [2.9, 2.9, -11.9, -6.7, -3.1], "r²SCAN+rVV10": [2.97, 2.97, -12.7, -7.4, -3.7], "optB88-vdW": [2.74, 2.74, -10.2, -5.3, -1.9], "RPBE": [1.08, 1.08, 7.4, 9.2, 10.5], "log10_prefactor": 18.7}], "SiH2I2*": [{"step": "SiH2I2* → SiHI* + H* + I*, with no saddle by assumption", "values": "as above"}, {"step": "SiH2I2* → SiH2I* + I*", "rev-vdW-DF2": [-0.83, 0.02, 12.3, 12.3, 12.3], "r²SCAN+rVV10": [-0.85, 0.0, 12.4, 12.4, 12.4], "optB88-vdW": [-0.69, 0.02, 12.2, 12.3, 12.3], "RPBE": [-0.81, 0.06, 11.8, 11.9, 12.0], "bonds_at_the_saddle": "I–Si 3.02 Å", "log10_prefactor": 12.4}, {"step": "SiH2I2* → SiHI2* + H*", "note": "Its lowest proposed path had no saddle. Any further barrier is the height of a pose on that path over the lowest one. In DFT further bonds parted beyond its top.", "rev-vdW-DF2": [-0.19, 0.44, 8.7, 9.4, 9.9], "r²SCAN+rVV10": [-0.16, 0.48, 8.4, 9.1, 9.7], "optB88-vdW": [-0.18, 0.52, 7.9, 8.7, 9.3], "RPBE": [-0.23, 0.31, 10.1, 10.6, 10.9], "log10_prefactor": 13.3}, {"step": "SiH2I2* → SiH2I2(g)", "rev-vdW-DF2": [1.57, 1.57, 0.8, 3.5, 5.4], "r²SCAN+rVV10": [1.6, 1.6, 0.4, 3.2, 5.1], "optB88-vdW": [1.5, 1.5, 1.5, 4.1, 5.9], "RPBE": [0.36, 0.36, 13.0, 13.1, 13.1], "log10_prefactor": 17.3}]}, "the_precursor_alone": {"about": "One dose and purge of the precursor on the clean face at 400 °C, in rev-vdW-DF2's simulation.", "gases_given_off_less_taken_up_per_nm2": {"NbBr4(g)": 230, "NbBr5(g)": -230, "Br2(g)": 87, "SiBr2(g)": 6.0, "SiBr4(g)": 4.0, "Br(g)": 0.072}, "left_on_each_nm2": {"Br*": 6.5}, "doubt": "For its gases to leave at 400 °C, the model's crowding has to weaken their binding: Br2's by at least 1.8 eV. On a real face they may stay, or react in another way.", "one_of_its_routes": "NbBr5(g) → NbBr4(g) + 1/2 Br2(g)", "steps": [{"step": "NbBr5(g) → NbBr5*", "values": "as above"}, {"step": "NbBr5* → NbBr4* + Br*, with no saddle by assumption", "values": "as above"}, {"step": "NbBr4* → NbBr4(g)", "rev-vdW-DF2": [3.36, 3.36, -16.3, -10.3, -6.1], "r²SCAN+rVV10": [3.32, 3.32, -15.8, -9.9, -5.7], "optB88-vdW": [3.16, 3.16, -14.2, -8.5, -4.6], "RPBE": [1.64, 1.64, 2.0, 4.8, 6.8], "log10_prefactor": 19.3}, {"step": "2 Br* → Br2(g)", "times": "1/2", "note": "No minimum was found for Br2*, whose pieces stand for it.", "rev-vdW-DF2": [4.04, 4.04, -26.6, -19.3, -14.2], "r²SCAN+rVV10": [4.4, 4.4, -30.5, -22.5, -16.9], "optB88-vdW": [4.01, 4.01, -26.3, -19.0, -13.9], "RPBE": [3.23, 3.23, -18.0, -12.2, -8.1], "log10_prefactor": 16.2}]}, "by_thermodynamics": {"about": "Each reactant's most favourable overall reaction by itself or with the film, whatever its rate, among the calculated solids and this network's gases, by rev-vdW-DF2's free energy at 300 °C.", "NbBr5": {"reaction": "1.321 NbSi2(s) + NbBr5(g) → 0.4643 Nb5Si3(s) + 5/4 SiBr4(g)", "electronic energy, and free energy at 200, 300 and 400 °C with each gas at 1 bar, in eV": {"rev-vdW-DF2": [-0.17, -0.28, -0.3, -0.32], "r²SCAN+rVV10": [-0.36, -0.48, -0.5, -0.52], "optB88-vdW": [-0.18, -0.3, -0.32, -0.34], "RPBE": [-0.28, -0.39, -0.41, -0.43]}, "agreement": "The functionals agree on the sign at 300 °C, where they differ by up to 0.20 eV, or 52% of its mean size."}, "SiH2I2": {"reaction": "SiH2I2(g) → 1/2 Si(s) + 1/2 SiI4(g) + H2(g)", "electronic energy, and free energy at 200, 300 and 400 °C with each gas at 1 bar, in eV": {"rev-vdW-DF2": [-0.11, -0.29, -0.32, -0.35], "r²SCAN+rVV10": [-0.06, -0.24, -0.27, -0.3], "optB88-vdW": [-0.1, -0.27, -0.3, -0.34], "RPBE": [0.06, -0.11, -0.14, -0.17]}, "agreement": "The functionals agree on the sign at 300 °C, where they differ by up to 0.18 eV, or 70% of its mean size."}}, "decomposition_in_the_gas": {"method": "Single points in Gaussian bases in our DFT code, on PBE0-D3(BJ) structures, for the single steps that a search with the learned potential OrbMol-v2 found likeliest. Saddles have transition-state theory's rates, and bonds that break without one a ceiling, from rejoining at every collision. The rates are for 10 Pa of the vapour in 100 Pa of N2, and are forward ones alone, so less is lost where the products rejoin. Surfaces, chains and routes of several steps aren't counted, and can be far faster. Against 5 measured rates of silanes' and aluminium alkyls' eliminations at high pressure, the rates were off by a mean factor of 18.1 in ωB97M-V, 19.8 in PBE0-D3(BJ) and 86.0 in r²SCAN-D4. As free-energy barriers, in ωB97M-V, 8 differences between them of over 0.2 eV (0.68 on average) were 29% off, and 100% had the right sign. So ωB97M-V missed our pass mark (tenfold, with differences under 50% off and 85% right in sign). No transition metal's rate was checked, nor the slowing at low pressure. These rates aren't in the simulation.", "NbBr5": {"fastest_at_400_°C": "NbBr5 → NbBr4 + Br", "doubts": ["Some of these results are doubtful; see the notes after them."], "log10 of a ceiling on the calculated channels' forward rate per second at 200, 300 and 400 °C": {"ωB97M-V": [-3.3, -0.5, 1.4], "PBE0-D3(BJ)": [-6.2, -2.6, -0.3], "r²SCAN-D4": [-8.3, -4.1, -1.5], "ωB97M(2)": [-6.5, -2.8, -0.4], "CCSD(T)": [-5.9, -2.4, -0.1]}, "notes_on_the_results": {"doubts": ["ωB97M-V's energy of NbBr5 → NbBr4 + Br is 27 kJ/mol below CCSD(T)'s 224 (both electronic), so the main value is unsure."]}}, "SiH2I2": {"fastest_at_400_°C": "SiH2I2 → SiHI + HI", "log10 of the calculated channels' forward rate per second at 200, 300 and 400 °C": {"ωB97M-V": [-13.2, -8.7, -5.7], "PBE0-D3(BJ)": [-14.2, -9.5, -6.2], "r²SCAN-D4": [-14.1, -9.3, -6.1], "ωB97M(2)": [-13.8, -9.3, -6.1], "CCSD(T)": [-13.5, -9.0, -5.8]}}}}, "simulated_growth": {"about": "Simulated every 25 °C. Growth is the metal's atoms a nm² in the last cycle, and counts from 0.15. It's unlimited, as in chemical vapour deposition, if it's over 30 or if a dose of the precursor by itself still deposits over a quarter as much after 200 to 1,900 s of it, on the shared steps, which lack any traps or routes that this cycle's add. That deposit may then still be changing, by tenfold or more. What one reactant deposits otherwise is named at about that share, and etching is a net loss of the metal. Such rates assume an endless supply of gas. Self-limited growth needn't be saturated, since the cycle may clear the residues that stop a reactant by itself. A window is where growth is self-limited, the metal's share of the deposit is within 9 at.% of the film's, the precursor doesn't go on depositing with its residues, and no foreign solid is named. One is named only if it's favoured at the end of every dose (in unlimited growth, of the precursor's), among the elements and the incomplete set of compounds, nearly all binary, that were calculated. The face also has to hold over one atom a nm² of each of its foreign elements, even if only in whole ligands, so a solid may be favoured within a window too. Of several, the one that gains most for each of its atoms is named, though another may be more stable. All four functionals put every checked deposition from a halide, a carbonyl or RuO4 too far uphill, by about half of its enthalpy's mean size, so a lack of growth, or etching, may be false even where they agree.", "doubt": "NbBr4 leaves as fast as its vapour pressure in the model allows at 50 °C in rev-vdW-DF2; 50 °C in r²SCAN+rVV10; 100 to 125 °C in optB88-vdW. That rate is an upper bound, and the pressure can be several powers of ten off, so any etching, onset or end of growth there is unsure. In rev-vdW-DF2 at 175 to 400 °C a dose converts or removes nearly all of the main solid in the one layer within reach, so with a deeper reach it might go on. Near or below the simulated amounts of Br*, I* and Si*, DFT's layers rebuild the face or react, so their saturation is unsure, and a real face may go on reacting.", "rev-vdW-DF2": {"outcomes": {"50 °C": "no growth of NbSi2", "75 to 150 °C": "no growth of NbSi2, with solid Nb3Br8 favoured", "175 to 650 °C": "etching; a dose converts or removes nearly all of the main solid within reach, so the amounts may depend on that assumed depth"}, "°C": [100, 150, 200, 250, 300, 350, 400], "Nb in a cycle": [0, -0.025, -2.1, -5.0, -5.0, -5.0, -5.0], "Si in a cycle": [-0.022, -0.051, -4.1, -10, -10, -10, -10], "Nb from the precursor alone": [0, "etches all within reach", "etches all within reach", "etches all within reach", "etches all within reach", "etches all within reach", "etches all within reach"], "still_changing_in_the_last_cycle": "125 °C", "where_the_film_loses_almost_only_Si,_which_can't_last": "100 °C", "at_150_°C_where_the_cycles_give_no_growth": {"left_on_each_nm2": {"Br*": 7.1, "I*": 6.5, "H*": 2.0}}}, "r²SCAN+rVV10": {"outcomes": {"50 to 175 °C": "no growth of NbSi2, with solid Nb3Br8 favoured", "200 °C": "etching, with solid Nb3Br8 favoured; a dose converts or removes nearly all of the main solid within reach, so the amounts may depend on that assumed depth", "225 to 650 °C": "etching; a dose converts or removes nearly all of the main solid within reach, so the amounts may depend on that assumed depth"}, "°C": [100, 150, 200, 250, 300, 350, 400], "Nb in a cycle": [0, 0, -1.1, -4.2, -5.0, -5.0, -5.0], "Si in a cycle": [0, -0.023, -2.2, -8.4, -10, -10, -10], "Nb from the precursor alone": [0, -0.063, "etches all within reach", "etches all within reach", "etches all within reach", "etches all within reach", "etches all within reach"], "still_changing_in_the_last_cycle": "50 and 175 °C", "where_the_film_loses_almost_only_Si,_which_can't_last": "150 °C", "at_175_°C_where_the_cycles_give_no_growth": {"left_on_each_nm2": {"Br*": 6.9, "I*": 6.4, "H*": 2.6}}}, "optB88-vdW": {"outcomes": {"50 to 125 °C": "no growth of NbSi2", "150 °C": "etching, with solid Nb3Br8 favoured", "175 to 650 °C": "etching; a dose converts or removes nearly all of the main solid within reach, so the amounts may depend on that assumed depth"}, "°C": [100, 150, 200, 250, 300, 350, 400], "Nb in a cycle": [0.019, -0.38, -2.1, -5.0, -5.0, -5.0, -5.0], "Si in a cycle": [0.038, -0.75, -4.1, -10, -10, -10, -10], "Nb from the precursor alone": [0, "etches all within reach", "etches all within reach", "etches all within reach", "etches all within reach", "etches all within reach", "etches all within reach"], "at_125_°C_where_the_cycles_give_no_growth": {"left_on_each_nm2": {"I*": 4.0, "Br*": 3.8, "H*": 2.3, "SiI*": 1.4}, "most_limiting_step": "NbBr* → Nb* + Br*, in the dose and purge of SiH2I2. Its barrier on the bare face is 1.05 eV. Made ten times faster both ways, it raises the growth a few cycles later from 0.00011 to 0.0011, the most of 32 tried that pile up no residue. Over the last 20 of 200 more cycles the mean growth is 0.001 with that haste, and 0.00011 without. It makes a bare adatom, which real growth may not need."}}, "RPBE": {"outcomes": {"50 to 75 °C": "no growth of NbSi2", "100 to 175 °C": "etching", "200 to 650 °C": "etching; a dose converts or removes nearly all of the main solid within reach, so the amounts may depend on that assumed depth"}, "°C": [100, 150, 200, 250, 300, 350, 400], "Nb in a cycle": [-0.17, -0.93, -4.0, -5.0, -5.0, -5.0, -5.0], "Si in a cycle": [-0.34, -1.9, -7.9, -10, -10, -10, -10], "Nb from the precursor alone": ["etches all within reach", "etches all within reach", "etches all within reach", "etches all within reach", "etches all within reach", "etches all within reach", "etches all within reach"], "at_75_°C_where_the_cycles_give_no_growth": {"left_on_each_nm2": {"Br*": 5.4, "I*": 5.1, "H*": 2.0, "SiBr*": 0.15}}}, "rev-vdW-DF2, if every adsorbate crowds every other": {"50 to 175 °C": "no growth of NbSi2, with solid Nb3Br8 favoured", "200 °C": "etching, with solid Nb3Br8 favoured", "225 °C": "etching", "250 to 650 °C": "etching; a dose converts or removes nearly all of the main solid within reach, so the amounts may depend on that assumed depth"}, "rev-vdW-DF2, if a metal atom can join or leave the film with one halogen, as at a kink": {"50 to 75 °C": "no growth of NbSi2, with solid NbBr4 favoured", "100 to 150 °C": "etching", "175 to 650 °C": "etching; a dose converts or removes nearly all of the main solid within reach, so the amounts may depend on that assumed depth"}}, "one_simulated_cycle": {"about": "Cycle 3 of rev-vdW-DF2's simulation at 400 °C, on each nm². Only the largest amounts are given.", "doses": [{"dose": "NbBr5", "gases_given_off_less_taken_up": {"NbBr4(g)": 250, "NbBr5(g)": -240, "Br2(g)": 87, "SiBr2(g)": 15, "SiBr4(g)": 3.4, "Br(g)": 0.072, "SiBr3I(g)": 0.018}, "left_after_its_purge": {"Br*": 6.5, "I*": 0.76}, "change_in_solids": {"NbSi2(s)": -5.0}}, {"dose": "SiH2I2", "gases_given_off_less_taken_up": {"SiH2I2(g)": -12000, "H2(g)": 12000, "SiI2(g)": 12000, "SiI4(g)": 8.7, "HI(g)": 4.0, "HBr(g)": 3.4, "SiH3I(g)": 2.8}, "left_after_its_purge": {"Si*": 7.6, "Br*": 1.3, "SiI*": 0.76}, "change_in_solids": {}}]}, "simulated_window_up_to_400_°C": {"rev-vdW-DF2": "none", "r²SCAN+rVV10": "none", "optB88-vdW": "none", "RPBE": "none", "agreement": "No functional has one.", "rev-vdW-DF2, if every adsorbate crowds every other": "none", "rev-vdW-DF2, if a metal atom can join or leave the film with one halogen, as at a kink": "none"}}